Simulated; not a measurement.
{"formula": "RbBa2US5", "space_group": "Immm", "property": "effective masses", "method": {"name": "r²SCAN+rVV10 without spin–orbit coupling or phonons, as the bare bands' conductivity masses, averaged over each edge's carriers at 300 K", "program": "The DFT code and BoltzTraP2 26.3.1"}, "notes": ["A carrier's mass is the harmonic mean over directions.", "The distance to the next band is the least at one k-point, among the states within 0.1 eV of the edge.", "The masses are averaged over magnetic domains.", "The moments are held in their order, which a real crystal may have lost at 300 K. Another order, even of nearly the same energy, can halve or double a heavy mass.", "Values are capped at 50 mₑ. A heavier mass is only rough, and the interpolation's noise can make it far too light.", "In reality an actinide's 5f bands are much changed by spin–orbit coupling and by correlation, which are left out, so the figures for any edge that is made of them are only a rough guide.", "The remaining notes are on the crystal's structure and ground state.", "A partly filled 5f shell has several states in r²SCAN, and a calculation can end in one that is up to 0.1 eV per atom above the lowest, with another gap and another ranking of the magnetic orders.", "The ground state's moments on uranium are the spins alone, without the orbital moments that spin–orbit coupling brings. The real moments on uranium, and their order, may be quite different, or they may vanish.", "r²SCAN puts the filled 5f levels of uranium too high and the empty ones too low, so the real gap may be much wider than r²SCAN's.", "With spin–orbit coupling a gap in r²SCAN+rVV10 is usually too narrow, so it needn't be nearer the real one than the gap without.", "r²SCAN+rVV10 can choose the wrong magnetic order, or give one to a crystal that really has none."], "caution": "Some of these results are doubtful; see the notes after them.", "structure": {"cell": {"a": 5.132, "b": 7.579, "c": 14.768}, "sites": [["Rb", "2a", 0, 0, 0], ["Ba", "4j", 0.5, 0, 0.2878], ["U", "2c", 0.5, 0.5, 0], ["S", "2d", 0.5, 0, 0.5], ["S", "8l", 0, 0.2325, 0.3696]], "relaxed_in": "r²SCAN+rVV10", "starting_structure": "a calculated one from the Alexandria database"}, "values": {"electron_mass_mₑ": 4.6, "electron_masses_by_direction_mₑ": {"along a": 3.4, "along c": 4.6, "along b": 7.0}, "electron_density_of_states_mass_mₑ": 5.9, "effective_density_of_conduction_states_at_300_K_per_cm3": 3.6e+20, "distance_to_the_next_conduction_band_of_its_spin_eV": 0.01, "hole_mass_mₑ": "over 50", "hole_masses_by_direction_mₑ": {"along b": "over 50", "along a": "over 50", "along c": "over 50"}, "hole_density_of_states_mass_mₑ": 23, "effective_density_of_valence_states_at_300_K_per_cm3": 2.7e+21, "distance_to_the_next_valence_band_of_its_spin_eV": 0.15}, "ground_state": {"method": "r²SCAN+rVV10", "program": "dft", "energy_above_hull_meV_per_atom": 9, "magnetic_order": "antiferromagnetic", "kind_of_order_is_decided_in_this_method": false}, "notes_on_the_results": {"notes": ["Holes: 680 mₑ along b, 1600 along a and 2700 along c, with a harmonic mean of 1200. Their density-of-states mass, with all bands and valleys, is 22.8 mₑ. At the edge's own wavevector, the next band of its spin lies 0.18 eV lower. Among the states within 0.1 eV of the edge, that vertical distance falls to about 0.15 eV.", "HSE06 puts a band edge in another valley, so the masses may differ from these.", "The gap of these bands, 1.27 eV, is well under HSE06's, 2.16, so their edges may be other states than the real ones, or have other shapes.", "The magnetic cell is twice as large as the crystal's primitive cell. That folds the bands, so the next band can be the same one, brought from another wavevector.", "The remaining notes are on the crystal's structure and ground state.", "The magnetic order is undecided, since the states that were compared may fill their orbitals differently.", "An earlier run with moments ended about 35 meV per atom below the ground state that is given, in a state of the electrons that the final runs didn't find again. So the crystal's energy is probably too high by about that, and the differences between its magnetic orders are in doubt."], "on_the_method": {"known_error": "We have no test on magnets or on bands as narrow as its electrons' and holes', whose masses depend strongly on the functional, and whose real carriers often hop as small polarons."}}, "run_times": {"this_property": ["r²SCAN+rVV10 single point with band energies, 5 runs (18 atoms, 84 k-points, spin-polarised): from 45 s (bands at 33 k-points) to 4.7 min (bands at 320 k-points) on 16 vCPUs, summing to 11 min.", "BoltzTraP2, band interpolation and Boltzmann transport (18 atoms, 14 bands, 488 irreducible k-points): 5 s on 4 vCPUs (Intel Xeon).", "Together these used 3.0 vCPU-hours."]}}